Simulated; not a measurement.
{"formula": "SrMnF4", "space_group": "Cmc2_1", "property": "electric field gradients and quadrupole couplings", "method": {"name": "r²SCAN+U (U = 1.7 eV on Mn)", "program": "dft", "known_error": "In our tests on 74 crystals, none a known magnet or with a U, 83 quadrupole couplings lay typically 10% from the measured ones, but small ones can be far off, and in four salts with nearly degenerate d orbitals Fe's Mössbauer splittings were mostly 1.6 to 3 times too large."}, "notes": ["The gradients are for atoms at rest. Vzz is the tensor's principal value of largest size. A coupling is the size of eQVzz/h, for the isotope's tabulated quadrupole moment Q (Stone, IAEA, INDC(NDS)-0833, 2021). A site's number counts its element's sites in the structure's order.", "The gradients are those of the magnetic state, whose order, uneven filling of the orbitals or slight distortion can give a site a gradient or an asymmetry that the structure's symmetry forbids. Where it makes a site's atoms differ, the largest is given. An NQR line leaves out the hyperfine field of that order, which would split it.", "The remaining notes are on the crystal's structure and ground state.", "In our tests on five chlorides and bromides, the gap in r²SCAN with a U was up to 1.5 eV too narrow. We have tested no fluoride, whose gap may be several eV too narrow.", "r²SCAN+U can choose the wrong magnetic order, or give one to a crystal that really has none."], "caution": "The crystal's structure or ground state is in some doubt; see the notes after the results.", "values": {"sites": {"Sr": {"Vzz_1e21_V_per_m2": 8.21, "asymmetry": 0.15, "isotope": "87Sr", "quadrupole_coupling_size_MHz": 60.5, "highest_NQR_line_MHz": 10.1}, "Mn": {"Vzz_1e21_V_per_m2": 2.21, "asymmetry": 0.14, "Vzz_axis": "along c", "isotope": "55Mn", "quadrupole_coupling_size_MHz": 17.7, "highest_NQR_line_MHz": 5.28}, "F1": {"Vzz_1e21_V_per_m2": 5.43, "asymmetry": 0.47}, "F2": {"Vzz_1e21_V_per_m2": 1.76, "asymmetry": 0.22}, "F3": {"Vzz_1e21_V_per_m2": 3.07, "asymmetry": 0.22}, "F4": {"Vzz_1e21_V_per_m2": 3.44, "asymmetry": 0.21}}}, "structure": {"cell": {"a": 4.103, "b": 15.217, "c": 5.642}, "sites": [["Sr", "4a", 0, 0.1703, 0], ["Mn", "4a", 0, 0.4166, 0.054], ["F", "4a", 0, 0.0932, 0.5908], ["F", "4a", 0, 0.296, 0.2643], ["F", "4a", 0, 0.3269, 0.7721], ["F", "4a", 0, 0.4568, 0.4256]], "relaxed_in": "r²SCAN+U (U = 1.7 eV on Mn)", "starting_structure": "a guess, made by putting other elements into a known structure and scaling its cell"}, "ground_state": {"method": "r²SCAN+U", "program": "dft", "energy_above_hull_meV_per_atom": 39, "magnetic_order": "antiferromagnetic"}, "notes_on_the_results": {"notes": ["Among the atoms of Mn, Vzz lies along 2 different directions.", "By Löwdin's projections, Mn's d orbitals hold 5.20 electrons, and dxy + dx²−y² − (dxz + dyz)/2 − dz² is +0.01, with z along the axis of Vzz. These counts move charge from anions to cations, so they compare only between sites with like neighbours, and to about 0.03 electron. A positive imbalance makes Vzz more positive, but uneven p orbitals, which aren't counted, often outweigh it.", "The remaining notes are on the crystal's structure and ground state.", "Another structure of this formula, one from Alexandria in space group I4_1/a, lies 9 meV per atom below the crystal."]}, "run_times": {"this_property": ["r²SCAN+U single point with electric field gradients (24 atoms, 120 k-points, spin-polarised): 35 s on 16 vCPUs (AMD EPYC).", "r²SCAN+U single point (24 atoms, 120 k-points, spin-polarised): 55 s on 16 vCPUs (AMD EPYC).", "Together these used 24 vCPU-minutes."]}}